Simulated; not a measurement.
{"formula": "Ca3Cu2Zn2P4", "space_group": "P-3m1", "property": "shifts of the vibrations at Γ with pressure", "method": {"name": "harmonic modes at Γ, from force constants by perturbation theory in r²SCAN, in cells with 1% less and more volume, with the shape and atoms relaxed", "program": "The DFT code, with our own scripts for the modes and their slopes", "known_error": "In our tests on 14 insulators without moments, half of 62 measured slopes, all under 10 cm⁻¹ per GPa, were met within 0.4, and nine in ten within 1.1."}, "notes": ["A Grüneisen parameter is −d ln ν/d ln V, and a slope is that times the frequency over the bulk modulus, both at zero pressure and 0 K.", "In our tests, two codes' Grüneisen parameters differed by up to 0.15 for lines above 170 cm⁻¹, and mostly by up to 0.4 for those from 90 to 150, and none under 90 was compared. For a line near 90 cm⁻¹ that pressure softens fast, they were −5.9 and −4.4.", "Polar modes are taken at their transverse frequencies."], "caution": "The crystal's structure or ground state is in some doubt; see the notes after the results.", "values": {"highest_mode_slope_cm-1_per_GPa": 5.0, "highest_mode_gruneisen_parameter": 1.17, "least_gruneisen_parameter_of_modes_from_50_cm-1": 0.34, "modes": [{"frequency_cm-1": 63, "symmetry": "Eg", "allowed_in": "Raman", "gruneisen_parameter": 0.8, "slope_cm-1_per_GPa": 0.7, "kinetic_energy_and_motion": "Zn 33%, P 24%, Cu 22%"}, {"frequency_cm-1": 70, "symmetry": "Eu", "allowed_in": "infrared", "gruneisen_parameter": 2.1, "slope_cm-1_per_GPa": 1.9, "kinetic_energy_and_motion": "Zn 41%, Cu 25%, P 22%"}, {"frequency_cm-1": 97, "symmetry": "Eg", "allowed_in": "Raman", "gruneisen_parameter": 1.7, "slope_cm-1_per_GPa": 2.1, "kinetic_energy_and_motion": "Cu 41%, Zn 35%, P 23%"}, {"frequency_cm-1": 98, "symmetry": "A2u", "allowed_in": "infrared", "gruneisen_parameter": 1.0, "slope_cm-1_per_GPa": 1.3, "kinetic_energy_and_motion": "Cu 41%, Zn 39%"}, {"frequency_cm-1": 108, "symmetry": "A1g", "allowed_in": "Raman", "gruneisen_parameter": 1.1, "slope_cm-1_per_GPa": 1.5, "kinetic_energy_and_motion": "Cu 80%"}, {"frequency_cm-1": 134, "symmetry": "A1g", "allowed_in": "Raman", "gruneisen_parameter": 1.6, "slope_cm-1_per_GPa": 2.8, "kinetic_energy_and_motion": "Zn 95%"}, {"frequency_cm-1": 156, "symmetry": "Eu", "allowed_in": "infrared", "gruneisen_parameter": 2.1, "slope_cm-1_per_GPa": 4.4, "kinetic_energy_and_motion": "Ca 91%"}, {"frequency_cm-1": 166, "symmetry": "Eg", "allowed_in": "Raman", "gruneisen_parameter": 2.1, "slope_cm-1_per_GPa": 4.6, "kinetic_energy_and_motion": "Ca 74%"}, {"frequency_cm-1": 170, "symmetry": "A2u", "allowed_in": "infrared", "gruneisen_parameter": 0.34, "slope_cm-1_per_GPa": 0.8, "kinetic_energy_and_motion": "P 43%, Cu 32%, Ca 18%"}, {"frequency_cm-1": 174, "symmetry": "Eu", "allowed_in": "infrared", "gruneisen_parameter": 2.08, "slope_cm-1_per_GPa": 4.8, "kinetic_energy_and_motion": "Ca 68%, Cu 26%"}, {"frequency_cm-1": 188, "symmetry": "A1g", "allowed_in": "Raman", "gruneisen_parameter": 0.76, "slope_cm-1_per_GPa": 1.9, "kinetic_energy_and_motion": "P 44%, Ca 38%, Cu 15%"}, {"frequency_cm-1": 212, "symmetry": "A2u", "allowed_in": "infrared", "gruneisen_parameter": 2.4, "slope_cm-1_per_GPa": 6.7, "kinetic_energy_and_motion": "Ca 50%, P 47%"}, {"frequency_cm-1": 246, "symmetry": "A2u", "allowed_in": "infrared", "gruneisen_parameter": 1.14, "slope_cm-1_per_GPa": 3.7, "kinetic_energy_and_motion": "Ca 68%, Zn 18%"}, {"frequency_cm-1": 256, "symmetry": "A1g", "allowed_in": "Raman", "gruneisen_parameter": 1.08, "slope_cm-1_per_GPa": 3.6, "kinetic_energy_and_motion": "P 75%, Ca 25%"}, {"frequency_cm-1": 272, "symmetry": "Eu", "allowed_in": "infrared", "gruneisen_parameter": 1.64, "slope_cm-1_per_GPa": 5.9, "kinetic_energy_and_motion": "P 75%, Zn 21%; stretches Zn–P"}, {"frequency_cm-1": 284, "symmetry": "Eg", "allowed_in": "Raman", "gruneisen_parameter": 1.62, "slope_cm-1_per_GPa": 6.0, "kinetic_energy_and_motion": "P 75%, Zn 22%; stretches Zn–P"}, {"frequency_cm-1": 295, "symmetry": "A2u", "allowed_in": "infrared", "gruneisen_parameter": 1.13, "slope_cm-1_per_GPa": 4.4, "kinetic_energy_and_motion": "P 57%, Ca 36%; stretches Zn–P"}, {"frequency_cm-1": 299, "symmetry": "Eu", "allowed_in": "infrared", "gruneisen_parameter": 1.99, "slope_cm-1_per_GPa": 7.8, "kinetic_energy_and_motion": "P 75%, Cu 23%; stretches Cu–P"}, {"frequency_cm-1": 301, "symmetry": "Eg", "allowed_in": "Raman", "gruneisen_parameter": 1.96, "slope_cm-1_per_GPa": 7.8, "kinetic_energy_and_motion": "P 76%, Cu 24%; stretches Cu–P"}, {"frequency_cm-1": 322, "symmetry": "A1g", "allowed_in": "Raman", "gruneisen_parameter": 1.17, "slope_cm-1_per_GPa": 5.0, "kinetic_energy_and_motion": "P 72%, Ca 27%; stretches Zn–P"}], "bulk_modulus_GPa": 76, "percent_change_of_axes_for_1_percent_of_volume": {"a": 0.26, "c": 0.47}}, "structure": {"cell": {"a": 4.014, "c": 14.674}, "sites": [["Ca", "1a", 0, 0, 0], ["Ca", "2c", 0, 0, 0.268], ["Cu", "2d", "1/3", "2/3", 0.1352], ["Zn", "2d", "1/3", "2/3", 0.562], ["P", "2d", "1/3", "2/3", 0.3903], ["P", "2d", "1/3", "2/3", 0.8658]], "relaxed_in": "r²SCAN", "starting_structure": "a measured one from the Crystallography Open Database"}, "ground_state": {"method": "r²SCAN", "program": "dft", "energy_above_hull_meV_per_atom": 0, "magnetic_order": "none"}, "notes_on_the_results": {"notes": ["A separate calculation of its harmonic spectrum, by frozen waves, found no imaginary mode at its own wavevectors.", "The remaining notes are on the crystal's structure and ground state.", "In r²SCAN, a gap as narrow as this crystal's is often half the real one, or less."]}, "run_times": {"this_property": ["r²SCAN relaxation in a fixed cell, 5 runs (11 atoms, 225 k-points): from 6 s (3 steps) to 12 s (4 steps) on 16 vCPUs (AMD EPYC), summing to 46 s.", "r²SCAN DFPT Γ-point phonons with their ground state, 3 runs (11 atoms, 225 k-points): 34 to 38 s each on 16 vCPUs (AMD EPYC), summing to 1.8 min.", "Together these used 41 vCPU-minutes."]}}